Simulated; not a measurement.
{"formula": "HfPt2Cu", "space_group": "I4/mmm", "property": "optical response and colour of a metal", "method": {"name": "r²SCAN", "program": "dft", "known_error": "In our tests on 21 metals, its reflectance near 633 nm missed the measured one by 4 percentage points in the median, but by 19 to 28 in copper, TiN and AuAl₂, and in an earlier test by 38 in VN."}, "notes": ["The spectrum is that of independent particles, without local fields or spin–orbit coupling. The free electrons' damping isn't calculated, but taken as 0.1 eV. The transitions between bands are smeared by 0.1 eV, and their lifetimes, which would smooth peaks and dips, are left out.", "A reflectance is a flat surface's at normal incidence, and the colour is that of its mirror reflection in daylight. They and ε are means over polarisations. The film is free-standing and has that mean ε, and the sunlight is AM1.5G. The sphere is far smaller than the wavelength, and a value for a range is a mean over photon energy. The dip is the lowest clear local minimum from 390 to 750 nm, and its place is only rough.", "r²SCAN puts the filled d bands of Cu too high, so any transitions from them begin too low, in a true metal by some tenths of an eV.", "The lowest plasmon is taken as the first energy at which ε₁ rises through zero with an ε₂ under 2, or under 5 if that zero is sharp. The strongest peak of energy loss can lie far higher. Over 8 eV ε₁ often grazes zero, so the plasmon can be many eV wide, and another zero could have counted. Its energy hasn't been tested against measurement."], "caution": "The crystal's structure or ground state is in some doubt; see the notes after the results.", "structure": {"cell": {"a": 3.998, "c": 7.732}, "sites": [["Hf", "2a", 0, 0, 0], ["Pt", "4d", 0, 0.5, 0.25], ["Cu", "2b", 0, 0, 0.5]], "relaxed_in": "r²SCAN", "starting_structure": "a calculated one from the Open Quantum Materials Database"}, "values": {"unscreened_plasma_energy_of_free_electrons_eV": 5.05, "least_unscreened_plasma_energy_over_polarisations_eV": 4.18, "polarisation_of_plasmon_and_onset": "along c", "lowest_plasmon_eV": 14.21, "interband_onset_eV": 0.85, "reflectance_percent": {"450 nm": 56, "550 nm": 49, "633 nm": 49, "650 nm": 51}, "permittivity_at_633_nm": {"ε1": 7.8, "ε2": 22}, "dip_in_reflectance": {"wavelength_nm": 600, "reflectance_percent": 48}, "interband_ε2": {"0.5 eV": 1.3, "0.75 eV": 2.5, "1 eV": 4.0, "1.25 eV": 18, "1.5 eV": 25, "2 eV": 21, "3 eV": 19, "5 eV": 11}, "colour_CIELAB": {"L*": 76, "a*": 1, "b*": -5, "C*": 5}, "sunlight_absorbed_by_an_opaque_piece_percent": 47, "daylight_through_a_10_nm_film_percent": 20, "width_of_hyperbolic_range_eV": 0.28, "absorption_of_a_small_sphere_in_water_um2_per_um3": {"400 to 700 nm": 9.8, "700 to 1350 nm": 4.5}, "mean_interband_ε2_from_800_to_2500_nm": 10}, "ground_state": {"method": "r²SCAN", "program": "dft", "energy_above_hull_meV_per_atom": 0, "magnetic_order": "none"}, "notes_on_the_results": {"notes": ["The free electrons' plasma energy is 5.05 eV (4.2 across c and 6.4 along c). The plasmon is given for light polarised along c, where the crystal conducts best. That polarisation's ε₁ first rises through zero at 1.18 eV, but with an ε₂ of 7.6 that is too damped to count as a plasmon. The lowest zero that is sharp, or has little loss, is the plasmon at 14.21 eV.", "Up to 8 eV, the mean ε₂ of the transitions between bands has local peaks of 26 at 1.6 eV and 25 at 2.7 eV. For light polarised along c, the ε₂ of the transitions between bands first reaches 1 at 0.85 eV. A clear window, in which it stays under 1 just above the plasmon, is looked for only where the plasmon lies under 5 eV.", "At 633 nm, by axis, ε is 9.7 + 27i across c and 4.0 + 11i along c. Depending on the polarisation, it reflects 54% across c and 40% along c, a contrast of 15 points by the unrounded values.", "Between 0.5 and 5 eV, a small sphere of it in water absorbs with its most prominent peak at 0.71 eV, where its cross-section for each volume is 6.3 μm² per μm³ and ε is −2.1 + 8.0i for the polarisation that absorbs most. By 5 eV that cross-section has risen further, to 46. The sphere's plasmon needs ε₁ near −3.5 and a small ε₂.", "From 0.82 eV to 1.10 eV the crystal is hyperbolic: ε₁ is negative for one polarisation and positive for another, and in both larger in size than ε₂. The loss matters least at 0.96 eV, where ε is 19 + 5.8i across c and −20 + 6.0i along c. Its lower end is set by the positive ε₁, and just beyond it ε is 6.5 + 6.6i across c. Its upper end is set by the negative ε₁, and just beyond it ε is −5.4 + 6.1i along c.", "The remaining notes are on the crystal's structure and ground state.", "Learned potentials relaxed some other structures of this formula and put them higher, and DFT didn't calculate them, so one may still be lower."]}, "run_times": {"this_property": ["r²SCAN single point with independent-particle optics (4 atoms, 972 k-points, 35 empty bands): 9.6 min on 4 vCPUs (AMD EPYC)."]}}